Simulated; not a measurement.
{"formula": "Ba2AlCr2F11", "space_group": "P3_2", "property": "orbital make-up of the electronic states", "method": {"name": "r²SCAN+U (U = 1 eV on Cr), with Löwdin's projections of the states", "program": "our DFT code", "known_error": "In our tests on eleven compounds of Cr to Ni, VASP's U, which acts on other orbitals than our DFT code's, gave the d states 1 to 9 points more of the valence edge, in one made the lowest empty state another band's, and moved the d states' centre up by up to 0.4 eV and the anion's p down by up to 0.6 in the five where those were compared, while another choice of orbitals often changes a share by 10 to 60% of itself."}, "notes": ["Our DFT code projects the states on free atoms' orbitals, made orthogonal by Löwdin's method, and our own script averages over energy, so counts and shares are approximate.", "A shell's centre is the mean energy of the middle 80% of its filled states, over all its element's atoms, and its marks are the means around their 10% and 90% points. Its count includes its share of the bonds, so a formally empty shell has one too.", "What a shell has below the lowest energy that is counted, as in the 2s bands of N, O and F, is left out, so its count can be short.", "Energies are from the valence-band top, and states are counted down to −12 eV, or −17 for Ba 5p. A shell may have gaps between its marks, so its centre is a mean and needn't be a level. Weight in a distant band can pull a mark far out, and the centre too.", "The U lowers the filled states of the shell that it acts on and raises the empty ones, so these figures depend on its size.", "The shares of the highest filled and the lowest empty state are means over any states that are degenerate with them. Those within 0.3 eV can differ, since a flatter band nearby can outweigh that state.", "The rest of the states lies in shells that aren't named, such as most elements' outer s, or in no orbital, as between the atoms. Most metals' empty p shells aren't projected on, so their neighbours' counts and shares take in part of that weight.", "The empty d shell of Ba is projected on for the shares, and not for the counts.", "The d shell of Ba is wide enough to take in part of the neighbours' states, so its weight in the filled states can be too high.", "These states are calculated without spin–orbit coupling, which would split Ba 5p.", "The remaining notes are on the crystal's structure and ground state.", "In our tests on five chlorides and bromides, the gap in r²SCAN with a U was up to 1.5 eV too narrow. We have tested no fluoride, whose gap may be several eV too narrow.", "r²SCAN+U can choose the wrong magnetic order, or give one to a crystal that really has none."], "caution": "The crystal's structure or ground state is in some doubt; see the notes after the results.", "structure": {"cell": {"a": 7.38, "c": 14.278}, "sites": [["Ba", "3a", 0.0111, 0.1457, 0], ["Ba", "3a", 0.1573, 0.5071, 0.5338], ["Al", "3a", 0.4948, 0.1759, 0.1281], ["Cr", "3a", 0.0282, 0.6908, 0.1073], ["Cr", "3a", 0.4298, 0.1146, 0.6058], ["F", "3a", 0.0189, 0.6113, 0.2415], ["F", "3a", 0.0761, 0.4299, 0.8513], ["F", "3a", 0.1419, 0.0453, 0.8159], ["F", "3a", 0.1605, 0.3673, 0.3128], ["F", "3a", 0.1715, 0.5376, 0.0713], ["F", "3a", 0.2551, 0.2419, 0.6397], ["F", "3a", 0.2853, 0.2288, 0.1572], ["F", "3a", 0.3658, 0.0643, 0.0203], ["F", "3a", 0.4259, 0.2861, 0.4419], ["F", "3a", 0.556, 0.1952, 0.754], ["F", "3a", 0.6019, 0.2788, 0.245]], "relaxed_in": "r²SCAN+U (U = 1 eV on Cr)", "starting_structure": "a calculated one from the Materials Project"}, "values": {"filled_shells": {"Ba 5p": {"electrons_per_atom": 6.0, "centre_eV": -12.5, "lower_mark_eV": -12.6, "upper_mark_eV": -11.6}, "Al 3p": {"electrons_per_atom": 0.5, "centre_eV": -6.9, "lower_mark_eV": -7.4, "upper_mark_eV": -5.6}, "Cr 3d": {"electrons_per_atom": 4.3, "centre_eV": -1.4, "lower_mark_eV": -6.2, "upper_mark_eV": 0.0}, "F 2p": {"electrons_per_atom": 5.7, "centre_eV": -5.56, "lower_mark_eV": -7.1, "upper_mark_eV": -4.4}}, "shares_within_0.3_eV_of_the_valence_band_top_percent": {"Cr 3d": 82, "F 2p": 10, "Ba 5d": 1, "the rest": 7}, "shares_within_0.3_eV_of_the_conduction_band_bottom_percent": {"Cr 3d": 79, "F 2p": 13, "Ba 5d": 2, "the rest": 7}, "shares_of_the_highest_filled_state_percent": {"Cr 3d": 81, "F 2p": 11, "Ba 5d": 1, "the rest": 8}, "shares_of_the_lowest_empty_state_percent": {"Cr 3d": 79, "F 2p": 10, "Ba 5d": 3, "the rest": 8}}, "ground_state": {"method": "r²SCAN+U", "program": "our DFT code", "energy_above_hull_meV_per_atom": 31, "magnetic_order": "ferrimagnetic"}, "notes_on_the_results": {"notes": ["The highest energy at which Ba 5p holds most of the states is −12.36 eV, and the next band begins 3.95 eV above that.", "The remaining notes are on the crystal's structure and ground state.", "The lowest calculated mixture of competing phases rests on the fitted energy of Cr, with which that metal's compounds are usually off by 0.1 eV for each of its atoms, and seldom by over 0.3. Alloys and other metal-rich compounds of Cr are left out in r²SCAN+U, and one of them might lower the mixture.", "Its opposed Cr moments are equal, as in an antiferromagnet, and it counts as ferrimagnetic only because no symmetry relates their sites.", "The electrons with a U may settle in several states, and this is the lowest that a search found in this cell."]}, "run_times": {"this_property": ["Our DFT code, r²SCAN+U single point with density of states, 2 runs (48 atoms, 48 k-points, 324-point k-mesh for the density of states, spin-polarised): 9.3 to 9.8 min each on 16 vCPUs (AMD EPYC).", "Of these, the runs added for the analysis of the shells (methods run: r²SCAN+U) used 2.6 vCPU-hours.", "Of these, the runs added for the analysis of the band edges (methods run: r²SCAN+U) used 2.5 vCPU-hours.", "A calculation may also rest on runs that weren't added for it."]}}